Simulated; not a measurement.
{"formula": "TiNiRhGa", "space_group": "I-4m2", "property": "optical response and colour of a metal", "method": {"name": "r²SCAN", "program": "dft", "known_error": "In our tests on 21 metals, its reflectance near 633 nm missed the measured one by 4 percentage points in the median, but by 19 to 28 in copper, TiN and AuAl₂, and in an earlier test by 38 in VN."}, "notes": ["The spectrum is that of independent particles, without local fields or spin–orbit coupling. The free electrons' damping isn't calculated, but taken as 0.1 eV. The transitions between bands are smeared by 0.1 eV, and their lifetimes, which would smooth peaks and dips, are left out.", "A reflectance is a flat surface's at normal incidence, and the colour is that of its mirror reflection in daylight. They and ε are means over polarisations. The film is free-standing and has that mean ε, and the sunlight is AM1.5G. The sphere is far smaller than the wavelength, and a value for a range is a mean over photon energy. The dip is the lowest clear local minimum from 390 to 750 nm, and its place is only rough.", "The lowest plasmon is taken as the first energy at which ε₁ rises through zero with an ε₂ under 2, or under 5 if that zero is sharp. The strongest peak of energy loss can lie far higher. Over 8 eV ε₁ often grazes zero, so the plasmon can be many eV wide, and another zero could have counted. Its energy hasn't been tested against measurement."], "structure": {"cell": {"a": 3.884, "c": 7.041}, "sites": [["Ti", "2a", 0, 0, 0], ["Ni", "2c", 0, 0.5, 0.25], ["Rh", "2d", 0, 0.5, 0.75], ["Ga", "2b", 0, 0, 0.5]], "relaxed_in": "r²SCAN", "starting_structure": "a calculated one from the Alexandria database"}, "values": {"unscreened_plasma_energy_of_free_electrons_eV": 2.09, "least_unscreened_plasma_energy_over_polarisations_eV": 1.64, "polarisation_of_plasmon_and_onset": "along c", "lowest_plasmon_eV": 15.31, "interband_onset_eV": null, "reflectance_percent": {"450 nm": 50, "550 nm": 56, "633 nm": 51, "650 nm": 51}, "permittivity_at_633_nm": {"ε1": 12, "ε2": 23}, "dip_in_reflectance": {"wavelength_nm": 440, "reflectance_percent": 49}, "interband_ε2": {"0.5 eV": 50, "0.75 eV": 31, "1 eV": 28, "1.25 eV": 26, "1.5 eV": 26, "2 eV": 23, "3 eV": 21, "5 eV": 10}, "colour_CIELAB": {"L*": 79, "a*": -7, "b*": 3, "C*": 8}, "sunlight_absorbed_by_an_opaque_piece_percent": 45, "daylight_through_a_10_nm_film_percent": 15, "width_of_hyperbolic_range_eV": 0.0, "absorption_of_a_small_sphere_in_water_um2_per_um3": {"400 to 700 nm": 9.7, "700 to 1350 nm": 3.6}, "mean_interband_ε2_from_800_to_2500_nm": 30}, "ground_state": {"method": "r²SCAN", "program": "dft", "energy_above_hull_meV_per_atom": 33, "magnetic_order": "none"}, "notes_on_the_results": {"notes": ["The free electrons' plasma energy is 2.09 eV (1.6 across c and 2.8 along c). The plasmon is given for light polarised along c, where the crystal conducts best. That polarisation's ε₁ first rises through zero at 0.76 eV, but with an ε₂ of 31 that is too damped to count as a plasmon. The lowest zero that is sharp, or has little loss, is the plasmon at 15.31 eV.", "Up to 8 eV, the mean ε₂ of the transitions between bands has a local peak of 33 at 2.3 eV. For light polarised along c, the ε₂ of the transitions between bands is already over 1 at 0.3 eV, the lowest energy that is looked at, so no onset is given. A clear window, in which it stays under 1 just above the plasmon, is looked for only where the plasmon lies under 5 eV.", "At 633 nm, depending on the polarisation, it reflects 53% across c and 47% along c, a contrast of 7 points by the unrounded values.", "The absorption of a small sphere of it in water has no strong, clear peak between 0.5 and 5 eV, but rises to 53 μm² per μm³ by 5 eV. The sphere's plasmon needs ε₁ near −3.5 and a small ε₂.", "From 0.3 eV, the lowest energy that is looked at, to 0.76 eV, ε₁ is negative for one polarisation and positive for another, and that is the widest of several such stretches. But to count as hyperbolic it has to be larger in size than ε₂ in both, and no such range is 0.05 eV wide. Within that stretch it comes nearest at 0.60 eV, where ε is 22 + 38i across c and −20 + 52i along c."]}, "run_times": {"this_property": ["r²SCAN single point with independent-particle optics (4 atoms, 1,152 k-points, 288-point k-mesh for the optics, 64 bands, k·p interpolation between the k-points): 36 s on 4 vCPUs (AMD EPYC)."]}}